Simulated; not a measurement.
{"formula": "In2Se3", "space_group": "Cc", "property": "self-trapping of a carrier as a small polaron", "of": {"carrier": "hole"}, "method": {"name": "r²SCAN+rVV10 supercell at one k-point, searched from several distortions in PBEsol, with the carrier's self-interaction avoided by taking its energy from an orbital of the distorted, neutral cell and its forces from a run with a twentieth of it", "program": "VASP 6.6.1, with our DFT code for the permittivities", "known_error": "In 34 cases in oxides and halides, of which only three were free holes, it agreed with measurement on whether a carrier traps itself."}, "notes": ["A starting distortion around a single atom was calculated for Se, and for no other element.", "Only a few of the crystal's bonds and sites were distorted, so a trap elsewhere isn't ruled out."], "caution": "The crystal's structure or ground state is in some doubt; see the notes after the results.", "structure": {"cell": {"a": 7.093, "b": 12.275, "c": 7.077, "beta": 109.23}, "sites": [["In", "4a", 0, 0.0847, 0], ["In", "4a", 0.0281, 0.2558, 0.5036], ["Se", "4a", 0.1249, 0.4243, 0.3517], ["Se", "4a", 0.138, 0.2669, 0.8956], ["Se", "4a", 0.1781, 0.0801, 0.3912]], "relaxed_in": "r²SCAN+rVV10", "starting_structure": "a calculated one from the Alexandria database"}, "values": {"trapping_energy_eV": 0.0}, "ground_state": {"method": "r²SCAN+rVV10", "program": "our DFT code", "energy_above_hull_meV_per_atom": 9, "magnetic_order": "none"}, "repeats": [{"of": "the study of self-trapping", "report": ["Self-trapping wasn't repeated, since no localised state was found."]}], "notes_on_the_results": {"notes": ["The supercell has 50 atoms, and its images lie 11.6 Å apart. In that cell, at one mean-value k-point, away from Γ, VASP relaxed five starting distortions with PBEsol, in which none bound the hole, and then the likeliest of them with r²SCAN+rVV10. In r²SCAN+rVV10, at that k-point, the undistorted cell's highest filled orbital is 92% on Se and 8% on In, counting only what lies within spheres about the atoms.", "No self-trapped hole was found. From the likeliest starting structure it spread too far to count as localised in both functionals, even when the forces that it exerts on the atoms were artificially increased. So the trapping energy is given as 0. A large polaron, wider than the cell, isn't ruled out.", "The remaining notes are on the crystal's structure and ground state.", "The crystal lies 9 meV per atom above another structure of this formula, one built by analogy with a form of In₂S₃, in space group I4_1/amd.", "At its size, the gap in r²SCAN+rVV10 is typically 20 to 40% too narrow, by our tests, and can be under half the real one."]}, "run_times": {"this_property": ["Our DFT code, r²SCAN single point, 2 runs (10 atoms): 14 s (36 k-points) and 36 s (135 k-points) on 4 vCPUs (AMD EPYC).", "Our DFT code, r²SCAN single point with band energies, 2 runs (10 atoms, 36 k-points): 15 s (bands at 5 k-points) and 38 s (bands at 64 k-points) on 4 vCPUs (AMD EPYC).", "Our DFT code, r²SCAN DFPT Γ-point phonons, permittivity and Born charges with their ground state (10 atoms, 100 k-points, further k-points of its own for the field's response): 2.2 min on 16 vCPUs (AMD EPYC).", "pydefect, finite-size charge corrections: 2 s on 4 vCPUs (AMD EPYC)."]}}